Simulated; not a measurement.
{"material": "P6/mmm LaCu₂(10-11) on I4₁/amd Sn(100)", "family": "joints between two conductors", "design": {"substrate": "Sn", "film": "LaCu2", "fit": 1}, "method": "One abrupt interface between two stoichiometric slabs in vacuum, at 0 K, with the film strained to the substrate. Indices are on the axes of each space group's standard setting. Each crystal was relaxed beforehand in r²SCAN+rVV10 in VASP. The learned potential PET-MAD ranked its faces and endings, and with D3 chose the arrangement, and but for magnetic metals and some other magnets set the film's thinning and inner displacements and each slab's far face, which DFT holds as they are. r²SCAN+rVV10 in our DFT code (PAW, 480 eV, dipole correction) relaxed up to 6 Å on each side of the interface, and the same atoms of each slab alone, for up to three pairs of endings. The values are those of the pair with the highest work of separation less the cost of its two cuts, which is the potential's less what the bare slabs gain in DFT.", "check_against_measurements": {"summary": "The works were compared with published values for 30 pairs. The 6 pairs of solid elements, whose values rest on estimated surface energies, were 0.27 J/m² off (root mean square), but the 24 of a metal on a carbide, nitride or boride, mostly measured as liquid drops and then raised by 28% (the median by which the solid metals' calculated surface energies exceed their liquids' measured surface tensions), were 1.3 J/m² too high on average, and their differences hardly beat predicting none (1.15 against 1.26 J/m²). The work functions of 41 faces, nearly all of elements, were 0.31 eV off, and 0.11 eV too low on average. Works between other compounds, and the distance, are unchecked. About a fifth of the library was added after this comparison: most of its magnets, ordered alloys and semimetals, every crystal of over 24 atoms, and those with Pr, Nd or a noble gas.", "properties": {"work of separation": {"bar": "missed, with an error in a change of 1.18 J/m², against a bar of 0.45 and 1.44 for predicting no change", "least_change_taken_as_resolved": "1.45 J/m²"}, "contact potential": {"bar": "missed, with an error in a change of 0.41 eV, against a bar of 0.30 and 0.82 for predicting no change", "least_change_taken_as_resolved": "0.45 eV"}}}, "warnings": ["Nothing tests how far the two crystals would react in time, or whether this interface could be grown. Other faces, endings or oxygen contents can give very different values."], "substrate": {"formula": "Sn", "space_group": "I4_1/amd", "lattice_lengths_A": [5.836, 5.836, 3.185], "face": "(100)", "cells_in_the_ending": 1, "outer_planes_before_relaxing": "Sn₂, Sn₂ at 2.9 Å", "bare_work_function_eV": 4.11}, "film": {"formula": "LaCu2", "space_group": "P6/mmm", "lattice_lengths_A": [4.283, 4.283, 3.848], "face": "(10-11)", "cells_in_the_ending": 1, "outer_planes_before_relaxing": "Cu, La at 0.4 Å, Cu at 0.9 Å, Cu at 2.7 Å", "on_the_relaxed_bare_face": "each element's outermost atom lies at a depth of 0.0 Å for Cu and 0.3 Å for La", "note": "The lattice lengths are the unstrained crystal's, and the bare levels the strained film's.", "bare_work_function_eV": 3.19}, "fit": "4 cells of LaCu₂(10-11) on 5 of Sn(100), with [11-2-3] along [010], in 93.0 Å² and 100 atoms; the film is strained by +2.8% and −1.3% in the plane and −0.8% along its normal", "values": {"work_of_separation_J_per_m2": 1.95, "shortest_distance_across_A": 2.59, "contact_potential_eV": -0.92}, "standard_errors": {}, "definitions": {"work_of_separation_J_per_m2": "The energy to part the interface into two relaxed slabs, with the film still strained.", "shortest_distance_across_A": "The shortest distance between an atom of the substrate and one of the film.", "contact_potential_eV": "The film's work function less the substrate's, on the bare faces that join."}, "search": ["the learned potential PET-MAD, with D3's dispersion, relaxed 32 placings, and has a work of separation of 1.96 J/m² for this one", "Sn ends, before relaxing and in one cell of its face, in Sn₂, Sn₂ at 2.9 Å", "LaCu₂ ends, before relaxing and in one cell of its face, in Cu, La at 0.4 Å, Cu at 0.9 Å, Cu at 2.7 Å"], "other_endings": [], "bonding": "shortest distance across 2.59 Å (Cu–Sn, the film's atom first); contacts within 1.17 times their covalent radii and 0.7 Å of both atoms' shortest: Cu–Sn 19.4 per nm² at 2.59–2.99 Å, La–Sn 4.3 per nm² at 3.23–3.26 Å", "structure": {"cell_A": [[0.0, 5.836, 0.0], [-15.926, 0.0, 0.0], [0.0, 0.0, 35.84]], "symbols": "Sn Sn Sn Sn Sn Sn Sn Sn Sn Sn Sn Sn Sn Sn Sn Sn Sn Sn Sn Sn Sn Sn Sn Sn Sn Sn Sn Sn Sn Sn Sn Sn Sn Sn Sn Sn Sn Sn Sn Sn Cu La Cu Cu La Cu Cu La Cu Cu La Cu Cu La Cu Cu La Cu Cu La Cu Cu La Cu Cu La Cu Cu La Cu Cu La Cu Cu La Cu Cu La Cu Cu La Cu Cu La Cu Cu La Cu Cu La Cu Cu La Cu Cu La Cu Cu La Cu", "substrate_atoms": 40, "positions_from_the_learned_potential_A": [[-9.99, 2.92, 6.98], [-13.18, 0.0, 7.02], [-11.79, 5.84, 9.74], [-11.32, 2.92, 9.72], [-10.27, 2.91, 12.77], [-12.72, 5.79, 12.79], [-12.36, 5.32, 15.93], [-11.12, 2.5, 15.6], [-6.81, 2.92, 6.98], [-9.99, 0.0, 7.02], [-8.61, 5.84, 9.74], [-8.13, 2.92, 9.72], [-7.01, 2.98, 12.63], [-9.63, 0.01, 13.11], [-8.8, 0.26, 16.07], [-7.68, 3.27, 15.49], [-3.62, 2.92, 6.98], [-6.81, 0.0, 7.02], [-5.42, 5.84, 9.74], [-4.95, 2.92, 9.72], [-3.97, 2.8, 12.93], [-6.72, 0.07, 12.41], [-5.97, 0.01, 15.15], [-4.4, 2.42, 15.96], [-0.44, 2.92, 6.98], [-3.62, 0.0, 7.02], [-2.24, 5.84, 9.74], [-1.76, 2.92, 9.72], [-0.9, 2.97, 12.85], [-3.18, 5.72, 12.71], [-3.08, 5.42, 15.64], [-0.9, 3.19, 16.06], [-13.18, 2.92, 6.98], [-0.44, 0.0, 7.02], [-14.98, 5.84, 9.74], [-14.5, 2.92, 9.72], [-13.31, 2.88, 12.41], [-0.06, 0.05, 12.68], [-15.62, 0.4, 15.54], [-14.05, 2.97, 15.14], [-0.56, 3.44, 28.86], [-1.73, 0.62, 28.65], [-2.88, 3.61, 28.21], [-3.58, 5.38, 26.57], [-0.73, 3.96, 25.99], [-1.9, 1.12, 25.65], [-2.54, 2.76, 23.88], [-15.64, 1.35, 23.43], [-0.87, 4.32, 22.98], [-1.53, 0.18, 21.29], [-2.72, 3.17, 20.84], [-15.79, 1.82, 20.42], [-0.52, 3.47, 18.68], [-13.62, 1.83, 18.16], [-2.87, 3.62, 17.76], [-4.54, 1.98, 28.86], [-5.71, 5.0, 28.65], [-6.86, 2.15, 28.21], [-7.56, 3.93, 26.57], [-4.72, 2.5, 25.99], [-5.88, 5.5, 25.65], [-6.53, 1.3, 23.88], [-3.7, 5.73, 23.43], [-4.85, 2.86, 22.98], [-5.52, 4.56, 21.27], [-6.65, 1.7, 20.79], [-3.86, 0.3, 20.34], [-4.51, 1.9, 18.59], [-1.6, 0.58, 18.29], [-6.73, 1.77, 17.39], [-8.52, 0.52, 28.86], [-9.7, 3.54, 28.65], [-10.85, 0.69, 28.21], [-11.54, 2.47, 26.57], [-8.7, 1.04, 25.99], [-9.86, 4.04, 25.65], [-10.51, 5.68, 23.88], [-7.68, 4.27, 23.43], [-8.83, 1.4, 22.98], [-9.5, 3.09, 21.27], [-10.68, 0.25, 20.83], [-7.84, 4.73, 20.41], [-8.48, 0.55, 18.69], [-5.68, 4.75, 18.18], [-10.81, 0.69, 17.73], [-12.5, 4.9, 28.86], [-13.68, 2.08, 28.65], [-14.83, 5.07, 28.21], [-15.52, 1.01, 26.57], [-12.68, 5.42, 25.99], [-13.85, 2.58, 25.65], [-14.49, 4.22, 23.88], [-11.66, 2.81, 23.43], [-12.81, 5.78, 22.98], [-13.48, 1.64, 21.26], [-14.61, 4.61, 20.78], [-11.82, 3.22, 20.33], [-12.47, 4.82, 18.57], [-9.57, 3.5, 18.26], [-14.7, 4.68, 17.38]], "relaxed_positions_A": [[-9.99, 2.92, 6.98], [-13.18, 0.0, 7.02], [-11.79, 5.84, 9.74], [-11.32, 2.92, 9.72], [-10.31, 2.91, 12.75], [-12.77, 5.84, 12.76], [-12.41, 5.42, 15.84], [-11.04, 2.6, 15.62], [-6.81, 2.92, 6.98], [-9.99, 0.0, 7.02], [-8.61, 5.84, 9.74], [-8.13, 2.92, 9.72], [-7.04, 2.98, 12.65], [-9.64, 0.01, 13.01], [-8.85, 0.21, 16.01], [-7.69, 3.23, 15.51], [-3.62, 2.92, 6.98], [-6.81, 0.0, 7.02], [-5.42, 5.84, 9.74], [-4.95, 2.92, 9.72], [-3.96, 2.81, 12.82], [-6.67, 0.06, 12.43], [-6.0, 0.01, 15.19], [-4.42, 2.46, 15.87], [-0.44, 2.92, 6.98], [-3.62, 0.0, 7.02], [-2.24, 5.84, 9.74], [-1.76, 2.92, 9.72], [-0.87, 2.96, 12.85], [-3.21, 5.73, 12.68], [-3.08, 5.46, 15.61], [-0.89, 3.17, 16.0], [-13.18, 2.92, 6.98], [-0.44, 0.0, 7.02], [-14.98, 5.84, 9.74], [-14.5, 2.92, 9.72], [-13.33, 2.93, 12.42], [-0.09, 0.04, 12.65], [-15.63, 0.35, 15.52], [-13.99, 2.93, 15.17], [-0.57, 3.49, 28.91], [-1.75, 0.68, 28.7], [-2.9, 3.66, 28.26], [-3.59, 5.44, 26.63], [-0.75, 4.02, 26.05], [-1.91, 1.18, 25.71], [-2.56, 2.81, 23.93], [-15.65, 1.41, 23.48], [-0.88, 4.38, 23.04], [-1.54, 0.21, 21.33], [-2.71, 3.18, 20.84], [-15.81, 1.83, 20.46], [-0.5, 3.43, 18.64], [-13.62, 1.81, 18.21], [-2.85, 3.58, 17.72], [-4.55, 2.03, 28.91], [-5.73, 5.06, 28.7], [-6.88, 2.2, 28.26], [-7.57, 3.98, 26.63], [-4.73, 2.56, 26.05], [-5.9, 5.56, 25.71], [-6.54, 1.35, 23.93], [-3.71, 5.78, 23.48], [-4.86, 2.92, 23.04], [-5.53, 4.58, 21.31], [-6.65, 1.69, 20.78], [-3.86, 0.31, 20.38], [-4.48, 1.84, 18.54], [-1.6, 0.58, 18.32], [-6.7, 1.75, 17.4], [-8.53, 0.58, 28.91], [-9.71, 3.6, 28.7], [-10.86, 0.74, 28.26], [-11.55, 2.52, 26.63], [-8.71, 1.1, 26.05], [-9.88, 4.1, 25.71], [-10.52, 5.73, 23.93], [-7.69, 4.33, 23.48], [-8.84, 1.46, 23.04], [-9.51, 3.14, 21.35], [-10.68, 0.27, 20.84], [-7.84, 4.75, 20.47], [-8.46, 0.5, 18.64], [-5.66, 4.71, 18.21], [-10.81, 0.67, 17.71], [-12.51, 4.95, 28.91], [-13.69, 2.14, 28.7], [-14.84, 5.12, 28.26], [-15.54, 1.06, 26.63], [-12.69, 5.48, 26.05], [-13.86, 2.64, 25.71], [-14.5, 4.27, 23.93], [-11.67, 2.87, 23.48], [-12.82, 5.84, 23.04], [-13.49, 1.67, 21.31], [-14.61, 4.62, 20.78], [-11.83, 3.24, 20.38], [-12.45, 4.77, 18.52], [-9.54, 3.48, 18.34], [-14.67, 4.65, 17.38]], "largest_force_eV_per_A": 0.023}, "run_times": ["structure search with the learned potential PET-MAD and D3 (100 atoms): 101 s on 16 vCPUs (AMD EPYC).", "r²SCAN+rVV10 relaxation of a slab in our DFT code, 3 runs (40 to 100 atoms): 47 to 336 s each on 16 vCPUs (AMD EPYC).", "r²SCAN+rVV10 single point of a slab in our DFT code, 3 runs (40 to 100 atoms): 25 to 179 s each on 16 vCPUs (AMD EPYC)."]}